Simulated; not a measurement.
{"formula": "InGaSn", "space_group": "Fmmm", "property": "electric field gradients and quadrupole couplings", "method": {"name": "r²SCAN", "program": "dft", "known_error": "In our tests on 74 crystals, 83 quadrupole couplings of various elements lay typically 10% from the measured ones, and within 25% four times in five, though small ones can be far off."}, "notes": ["The gradients are for atoms at rest. Vzz is the tensor's principal value of largest size. A coupling is the size of eQVzz/h, for the isotope's tabulated quadrupole moment Q (Stone, IAEA, INDC(NDS)-0833, 2021).", "Spin–orbit coupling is left out, which can move the gradients at and beside In and Sn. In our tests it moved some heavy elements' by next to nothing, and Bi's in Bi₂Se₃ by over half.", "The remaining notes are on the crystal's structure and ground state.", "r²SCAN puts grey tin, the reference for Sn, about 0.1 eV per atom too far below white tin, the metal (against the real difference in Mehl et al., arXiv:2010.07168). So a metal's formation energy can be about 0.1 eV too high for each Sn atom, as our fit to measured intermetallics also finds, with a wide scatter. That changes its energy above the hull only where elemental Sn is a competing phase."], "caution": "Some of these results are doubtful; see the notes after them.", "structure": {"cell": {"a": 5.481, "b": 10.737, "c": 9.855}, "sites": [["In", "8h", 0, 0.1479, 0], ["Ga", "8f", 0.25, 0.25, 0.25], ["Sn", "8i", 0, 0, 0.3411]], "relaxed_in": "r²SCAN", "starting_structure": "a calculated one from the Alexandria database"}, "values": {"sites": {"In": {"Vzz_1e21_V_per_m2": -1.78, "asymmetry": 0.42, "isotope": "115In", "quadrupole_coupling_size_MHz": 33.2, "highest_NQR_line_MHz": 5.45}, "Ga": {"Vzz_1e21_V_per_m2": 2.05, "asymmetry": 0.58, "Vzz_axis": "along b", "isotope": "69Ga", "quadrupole_coupling_size_MHz": 8.49, "highest_NQR_line_MHz": 4.48}, "Sn": {"Vzz_1e21_V_per_m2": -2.34, "asymmetry": 0.72}}}, "ground_state": {"method": "r²SCAN", "program": "dft", "energy_above_hull_meV_per_atom": 130, "magnetic_order": "none"}, "notes_on_the_results": {"notes": ["At Ga, a coarser mesh of k-points changes the gradient by 6%.", "By Löwdin's projections, Ga's p orbital along the axis of Vzz holds 0.64 electrons, and the two across it 0.68 each on average. These counts move charge from anions to cations, so they compare only between sites with like neighbours, and to about 0.03 electron. In our tests an imbalance of under 0.2 electron followed the gradient poorly.", "At In and Sn, a coarser mesh of k-points may change the gradient by up to a quarter, or by 0.04 × 10²¹ V/m² where it is small."]}, "run_times": {"this_property": ["r²SCAN single point with electric field gradients, 2 runs (6 atoms): 8 s (1,372 k-points) and 15 s (2,700 k-points) on 16 vCPUs (AMD EPYC).", "r²SCAN single point (6 atoms, 9×9×9 k-mesh): 16 s on 4 vCPUs (AMD EPYC).", "Together these used 7.2 vCPU-minutes."]}}